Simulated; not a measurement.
{"formula": "Sr4Bi2O9", "space_group": "P2_1/c", "property": "point defect", "of": {"defect": "interstitial H"}, "method": {"name": "DD-RSH-CAM supercell at one k-point, with the atoms held where r²SCAN left them after a search in PBEsol, and corrected for its size", "program": "VASP 6.6.1, with our DFT code for the band gap and the permittivities, and pydefect 0.10.1 for the correction"}, "notes": ["Charges from +1 to −1 were calculated, in a supercell of 120 atoms whose images lie 10.4 Å apart. There, at one mean-value k-point, away from Γ, VASP relaxed eleven defect structures with PBEsol, and then, with r²SCAN, the best at each charge that the defect held. A relaxation stops, often at its first step in the second functional, once it is predicted to gain under 4 meV more in the first or 8 meV in the second, and that gain is counted. One that runs out of steps may have up to 50 meV left. The size correction (after Kumagai and Oba) uses a static permittivity of 16 to 25 by axis.", "VASP then ran DD-RSH-CAM on two of the defect's structures and on the perfect cell, with the atoms held. Those are the states that were stable in r²SCAN or might become so, and the hybrid hasn't tested any other charge. The valence-band top is the perfect cell's highest level, moved by r²SCAN's step from its k-point to the true top, and the gap of 3.4 eV is DD-RSH-CAM's by our DFT code. These values leave out spin–orbit coupling, which widens the ground state's gap by 0.03 eV. DD-RSH-CAM's share of exact exchange falls from 100% at short range to 22% at long range, which is the inverse of the crystal's electronic permittivity, and is half way between at 0.4 Å.", "Only its likeliest places were calculated, so a lower one may have been missed. Only the nearest neighbours are listed, so longer bonds may be left out.", "In our tests on nine oxides of Zn, Cd or main-group metals, DD-RSH-CAM's gap was always wider than the measured one, by 0.7 eV on average. So this gap may be too wide, and levels may lie nearer one edge or both than is given.", "The remaining notes are on the crystal's structure and ground state.", "The gap in r²SCAN is typically 20 to 30% too narrow, by our tests."], "caution": "Some of these results are doubtful; see the notes after them.", "structure": {"cell": {"a": 8.45, "b": 6.124, "c": 19.716, "beta": 114.96}, "sites": [["Sr", "4e", 0.0718, 0.0525, 0.8293], ["Sr", "4e", 0.1592, 0.001, 0.6673], ["Sr", "4e", 0.2499, 0.5528, 0.0097], ["Sr", "4e", 0.4177, 0.0477, 0.1667], ["Bi", "2a", 0, 0, 0], ["Bi", "2b", 0.5, 0, 0], ["Bi", "4e", 0.3303, 0.5069, 0.8376], ["O", "4e", 0.0912, 0.2107, 0.5548], ["O", "4e", 0.143, 0.6637, 0.5986], ["O", "4e", 0.1518, 0.0513, 0.3792], ["O", "4e", 0.194, 0.1896, 0.2462], ["O", "4e", 0.2166, 0.7133, 0.2788], ["O", "4e", 0.2256, 0.5388, 0.4666], ["O", "4e", 0.4623, 0.0336, 0.6907], ["O", "4e", 0.4697, 0.2046, 0.9065], ["O", "4e", 0.4967, 0.7176, 0.9353]], "relaxed_in": "r²SCAN", "starting_structure": "a guess, made by putting other elements into another crystal's structure, and relaxing or resizing it with learned potentials"}, "values": {"host_band_gap_eV": 3.38, "stable_charges": null, "transition_levels": [{"charges": "+1/-1", "above_valence_band_eV": null, "below_conduction_band_eV": null}]}, "ground_state": {"method": "r²SCAN", "program": "our DFT code", "energy_above_hull_meV_per_atom": 0, "magnetic_order": "none"}, "notes_on_the_results": {"notes": ["As the Fermi level rises through the gap, the defect's charge seems to go from +1 to −1. (+1/−1) isn't settled: at a charge of 0, the search for a trapped electron found only one that has at most a quarter of its orbital on any one atom, and whose depth this method can't give. Such a carrier can still be a small polaron that one atom shares with its neighbours. By r²SCAN or r²SCAN+rVV10, with the self-interaction taken out, most that we examined had over two thirds of their orbital on seven atoms. Whatever that state's energy, the charges +1 and −1 cross 2.59 eV above the valence-band top and 0.80 eV below the conduction-band bottom, so the donor level is at least that deep. The charge of −1 may not be stable at all, since the state at a charge of 0 may lie lower.", "Counting from the valence-band top, the study from r²SCAN's energies, in HSE06's gap of 2.4 eV, has (+1/−1) unsettled at 1.99 eV.", "At a charge of +1, it has 1 O at 1.03 Å. At a charge of −1, it has 1 O at 0.99 Å.", "At a charge of −1, DD-RSH-CAM leaves a force of 0.7 eV/Å, net of any in the perfect cell, on an atom, so that state might gain up to some tenths of an eV by relaxing."], "on_the_method": {"known_error": "This sort of defect wasn't checked systematically, but donors' levels deeper than 0.1 eV were 0.4 eV from measured ones on average, and anion vacancies' 0.2 eV."}}, "run_times": {"this_property": ["Our DFT code, r²SCAN DFPT permittivity and Born charges with their ground state (60 atoms, 24 k-points, further k-points of its own for the field's response): 6.1 min on 16 vCPUs (Intel Xeon).", "Our DFT code, RPA@r²SCAN dielectric matrix at one q-point with its ground state (60 atoms, 2 k-points, 3,859 empty bands, 100 eV screening cutoff): 14 min on 16 vCPUs (Intel Xeon).", "Our DFT code, DD-RSH-CAM single point (60 atoms, 8 k-points): 5.9 min on 32 vCPUs (Intel Xeon).", "Our DFT code, DD-RSH-CAM's screened stand-in single point with band energies (60 atoms, 8 k-points, bands at 3 k-points): 9.3 min on 32 vCPUs (Intel Xeon).", "Our DFT code, r²SCAN single point (60 atoms, 12 k-points): 12 s on 16 vCPUs (Intel Xeon).", "Our DFT code, HSE06 single point with band energies (60 atoms, 8 k-points, bands at 3 k-points): 4.8 min on 32 vCPUs (Intel Xeon).", "Our DFT code, r²SCAN single point with band energies (60 atoms, 30 k-points, bands at 4 k-points): 33 s on 16 vCPUs (Intel Xeon).", "Our DFT code, r²SCAN DFPT Γ-point phonons, permittivity and Born charges with their ground state (60 atoms, 24 k-points, further k-points of its own for the field's response): 22 min on 16 vCPUs (Intel Xeon).", "pydefect, finite-size charge corrections, 19 runs: 2 to 4 s each on 4 vCPUs, summing to 56 s.", "Its runs, timed or not, include those on the perfect crystal, and the semilocal search for the defect's structures."]}}